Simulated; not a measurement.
{"formula": "KCdZn2(BO3)2F", "space_group": "P-31c", "property": "orbital make-up of the electronic states", "method": {"name": "r²SCAN, with Löwdin's projections of the states", "program": "our DFT code", "known_error": "In our tests on 61 crystals, our DFT code and VASP agreed within 0.05 eV on a centre and 1 point on a share nine times in ten, but another choice of orbitals often changes a share by 10 to 60% of itself, and typically moves a centre by 0.1 eV, or by 0.3 for an early metal's d and 0.7 for a metal's p."}, "notes": ["Our DFT code projects the states on free atoms' orbitals, made orthogonal by Löwdin's method, and our own script averages over energy, so counts and shares are approximate.", "A shell's centre is the mean energy of the middle 80% of its filled states, over all its element's atoms, and its marks are the means around their 10% and 90% points. Its count includes its share of the bonds, so a formally empty shell has one too.", "What a shell has below the lowest energy that is counted, as in the 2s bands of N, O and F, is left out, so its count can be short.", "In our tests against measurement (in arXiv:1505.05245 and arXiv:2007.11150), r²SCAN put the d states of Zn and Cd 1.6 to 3.2 eV too high.", "Energies are from the valence-band top, and states are counted down to −12 eV, or −17 for K 3p, Cd 4d and Zn 3d. A shell may have gaps between its marks, so its centre is a mean and needn't be a level. Weight in a distant band can pull a mark far out, and the centre too.", "The shares of the highest filled and the lowest empty state are means over any states that are degenerate with them. Those within 0.3 eV can differ, since a flatter band nearby can outweigh that state.", "The remaining notes are on the crystal's structure and ground state.", "The gap in r²SCAN is typically 20 to 30% too narrow, by our tests."], "caution": "Some of these results are doubtful; see the notes after them.", "values": {"filled_shells": {"K 3p": {"electrons_per_atom": 6.0, "centre_eV": -11.8, "lower_mark_eV": -11.9, "upper_mark_eV": -11.7}, "Cd 4d": {"electrons_per_atom": 9.9, "centre_eV": -6.02, "lower_mark_eV": -6.9, "upper_mark_eV": -4.0}, "Zn 3d": {"electrons_per_atom": 9.9, "centre_eV": -4.24, "lower_mark_eV": -5.7, "upper_mark_eV": -2.1}, "B 2p": {"electrons_per_atom": 1.1, "centre_eV": -4.37, "lower_mark_eV": -6.3, "upper_mark_eV": -2.5}, "O 2p": {"electrons_per_atom": 5.1, "centre_eV": -2.89, "lower_mark_eV": -6.4, "upper_mark_eV": -0.6}, "F 2p": {"electrons_per_atom": 5.8, "centre_eV": -3.59, "lower_mark_eV": -5.8, "upper_mark_eV": -2.2}}, "shares_within_0.3_eV_of_the_valence_band_top_percent": {"O 2p": 85, "Zn 3d": 8, "Cd 4d": 4, "F 2p": 1, "the rest": 3}, "shares_within_0.3_eV_of_the_conduction_band_bottom_percent": {"O 2p": 4, "B 2p": 1, "the rest": 95}, "shares_of_the_highest_filled_state_percent": {"O 2p": 85, "Zn 3d": 8, "Cd 4d": 4, "F 2p": 1, "the rest": 2}, "shares_of_the_lowest_empty_state_percent": {"O 2p": 2, "the rest": 97}}, "structure": {"cell": {"a": 5.026, "c": 15.094}, "sites": [["K", "2a", 0, 0, 0.25], ["Cd", "2b", 0, 0, 0], ["Zn", "4f", "1/3", "2/3", 0.1165], ["B", "4f", "1/3", "2/3", 0.5953], ["O", "12i", 0.0671, 0.3856, 0.5956], ["F", "2c", "1/3", "2/3", 0.25]], "relaxed_in": "r²SCAN", "starting_structure": "a measured one from the Crystallography Open Database"}, "ground_state": {"method": "r²SCAN", "program": "our DFT code", "energy_above_hull_meV_per_atom": 0, "magnetic_order": "none"}, "notes_on_the_results": {"notes": ["The highest energy at which K 3p holds most of the states is −11.73 eV, and the next band begins 4.45 eV above that.", "The rest of the states lies in shells that aren't named, such as most elements' outer s, or in no orbital, as between the atoms. At the conduction-band bottom it is so large that the named shells are a poor description. Most metals' empty p shells aren't projected on, so their neighbours' counts and shares take in part of that weight."]}, "run_times": {"this_property": ["Our DFT code, r²SCAN single point with density of states (26 atoms, 108 k-points, 676-point k-mesh for the density of states): 26 s on 16 vCPUs (AMD EPYC)."]}}